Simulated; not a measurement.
{"formula": "Ti4Pd5Ag", "space_group": "P4/mmm", "property": "plasma frequency and Fermi velocity", "method": {"name": "r²SCAN", "program": "The DFT code and BoltzTraP2 26.3.1", "known_error": "In our tests on 28 metals, its plasma frequencies missed the measured ones by 13% in the median and were mostly too high, most of all in the magnets Fe and FeSn, at 1.7 and 2.6 times the measured."}, "notes": ["BoltzTraP2 interpolated the bands from 1300 irreducible k-points. The sums over the Fermi surface are at 300 K, without spin–orbit coupling. The plasma frequency is Drude's, unscreened. All electrons are taken to have one mean free path λ, which isn't calculated. Correlations that make electrons heavier are left out.", "These are the figures of the magnetic order that is given, and can change much with that order.", "The remaining notes are on the crystal's structure and ground state.", "r²SCAN can give a metal moments that are too large, or that the real one lacks, and can choose the wrong order."], "caution": "The crystal's structure or ground state is in some doubt; see the notes after the results.", "values": {"plasma_frequency_eV": 4.08, "rms_fermi_velocity_1e5_m_per_s": 3.39, "resistivity_times_mean_free_path_1e-16_ohm_m2": 10.9, "lowest_plasma_frequency_eV": 3.76, "highest_plasma_frequency_eV": 4.24, "resistivity_times_mean_free_path_along_best_axis_1e-16_ohm_m2": 9.52, "resistivity_times_mean_free_path_along_worst_axis_1e-16_ohm_m2": 15.2}, "structure": {"cell": {"a": 2.854, "c": 19.152}, "sites": [["Ti", "2g", 0, 0, 0.0997], ["Ti", "2g", 0, 0, 0.2994], ["Pd", "1c", 0.5, 0.5, 0], ["Pd", "2h", 0.5, 0.5, 0.1993], ["Pd", "2h", 0.5, 0.5, 0.3925], ["Ag", "1b", 0, 0, 0.5]], "relaxed_in": "r²SCAN", "starting_structure": "a calculated one from the Alexandria database"}, "ground_state": {"method": "r²SCAN", "program": "dft", "energy_above_hull_meV_per_atom": 47, "magnetic_order": "antiferromagnetic", "kind_of_order_is_decided_in_this_method": false}, "notes_on_the_results": {"notes": ["The plasma frequency is 4.24 eV in the ab plane and 3.76 along c, with a root mean square of 4.08. On their own k-mesh, these sums have 0.87 states per eV and atom at the Fermi level.", "The resistivity times λ is 9.52 × 10⁻¹⁶ Ω m² in the ab plane and 15.2 along c, with a harmonic mean of 10.9.", "The remaining notes are on the crystal's structure and ground state.", "The magnetic order is undecided, since the lowest states are too close to rank with confidence."]}, "run_times": {"this_property": ["r²SCAN single point with band energies, 20 runs (20 atoms, 288 k-points, spin-polarised): from 43 s (bands at 45 k-points) to 3.8 min (bands at 160 k-points) on 16 vCPUs, summing to 30 min.", "BoltzTraP2, band interpolation and Boltzmann transport, 5 runs (20 atoms, 42 bands): from 8 s (45 irreducible k-points) to 36 s (1,300 irreducible k-points) on 4 vCPUs (AMD EPYC), summing to 80 s.", "Together these used 8.1 vCPU-hours."]}}